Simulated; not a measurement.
{"series": "The resistance of grain boundaries in Ta (bcc): symmetric tilt about [1-10]", "what_changes": "the tilt angle, which is 0° on (001). A member keeps its usual name, which may be another description of the same boundary.", "about": "These values are gathered from the members' own records, and the series may have further members that aren't given here. A pair of members is compared in the methods that have both. The methods disagree on it if two put it in opposite orders, each by more than any stated margin, and it's otherwise too close to tell if one is within that margin. Signs are counted likewise. A percentage is null where the mean size is within the margin. Agreement between methods doesn't show that they're right.", "quantities": [{"quantity": "the specific resistance at 300 K, in fΩ m²", "methods_and_checks": [{"for": ["Σ73 (1 1 12)[1-10] symmetric tilt boundary, at 13.4°", "Σ51 (1 1 10)[1-10] symmetric tilt boundary, at 16.1°", "Σ33 (118)[1-10] symmetric tilt boundary, at 20.1°", "Σ19 (116)[1-10] symmetric tilt boundary, at 26.5°", "Σ27 (115)[1-10] symmetric tilt boundary, at 31.6°", "Σ9 (114)[1-10] symmetric tilt boundary, at 38.9°", "Σ59 (3 3 10)[1-10] symmetric tilt boundary, at 46.0°", "Σ11 (113)[1-10] symmetric tilt boundary, at 50.5°", "Σ41 (338)[1-10] symmetric tilt boundary, at 55.9°", "Σ33 (225)[1-10] symmetric tilt boundary, at 59.0°", "Σ97 (5 5 12)[1-10] symmetric tilt boundary, at 61.0°", "Σ3 (112)[1-10] symmetric tilt boundary, at 70.5°", "Σ43 (335)[1-10] symmetric tilt boundary, at 80.6°", "Σ57 (558)[1-10] symmetric tilt boundary, at 83.0°", "Σ17 (223)[1-10] symmetric tilt boundary, at 86.6°", "Σ99 (7 7 10)[1-10] symmetric tilt boundary, at 89.4°", "Σ17 (334)[1-10] symmetric tilt boundary, at 93.4°", "Σ43 (556)[1-10] symmetric tilt boundary, at 99.4°", "Σ3 (111)[1-10] symmetric tilt boundary, at 109.5°", "Σ67 (776)[1-10] symmetric tilt boundary, at 117.6°", "Σ33 (554)[1-10] symmetric tilt boundary, at 121.0°", "Σ41 (443)[1-10] symmetric tilt boundary, at 124.1°", "Σ11 (332)[1-10] symmetric tilt boundary, at 129.5°", "Σ57 (774)[1-10] symmetric tilt boundary, at 136.0°", "Σ9 (221)[1-10] symmetric tilt boundary, at 141.1°", "Σ27 (552)[1-10] symmetric tilt boundary, at 148.4°", "Σ19 (331)[1-10] symmetric tilt boundary, at 153.5°", "Σ51 (772)[1-10] symmetric tilt boundary, at 157.2°", "Σ33 (441)[1-10] symmetric tilt boundary, at 159.9°", "Σ83 (992)[1-10] symmetric tilt boundary, at 162.1°"], "about": "Landauer transmission from plane-wave DFT, in r²SCAN, PBEsol, LAK (the meta-GGA of Lebeda, Aschebrock and Kümmel) and PBEsol+SOC (with spin–orbit coupling), across one flat, ordered boundary that r²SCAN relaxed from potentials' proposals. The resistance leaves out the perfect crystals' ballistic one. This method missed its lab check. As a share of what measured polycrystals show for each boundary crossed, which is itself uncertain by up to twofold, the median resistance of clean coincidence boundaries was about 90% in Al, 20% in Cu and 20% in Ni. Against less certain measurements it was about 50% in Au and 80% in Mo. Aluminium's coherent twin resisted 9 times as much as in its one measurement, in each of two programs. Earlier studies by this method missed too, as real boundaries in bulk metals resisted more than the calculated ones."}, {"for": ["Σ81 (778)[1-10] symmetric tilt boundary, at 102.1°", "Σ89 (994)[1-10] symmetric tilt boundary, at 145.1°"], "about": "Landauer transmission from plane-wave DFT, in r²SCAN, PBEsol and LAK (the meta-GGA of Lebeda, Aschebrock and Kümmel), across one flat, ordered boundary that r²SCAN relaxed from potentials' proposals. The resistance leaves out the perfect crystals' ballistic one. This method missed its lab check. As a share of what measured polycrystals show for each boundary crossed, which is itself uncertain by up to twofold, the median resistance of clean coincidence boundaries was about 90% in Al, 20% in Cu and 20% in Ni. Against less certain measurements it was about 50% in Au and 80% in Mo. Aluminium's coherent twin resisted 9 times as much as in its one measurement, in each of two programs. Earlier studies by this method missed too, as real boundaries in bulk metals resisted more than the calculated ones."}], "members": [{"member": "Σ73 (1 1 12)[1-10] symmetric tilt boundary, at 13.4°", "r²SCAN": 0.523, "PBEsol": 0.489, "LAK": 0.568, "PBEsol+SOC": 0.497}, {"member": "Σ51 (1 1 10)[1-10] symmetric tilt boundary, at 16.1°", "r²SCAN": 0.571, "PBEsol": 0.544, "LAK": 0.599, "PBEsol+SOC": 0.555}, {"member": "Σ33 (118)[1-10] symmetric tilt boundary, at 20.1°", "r²SCAN": 0.626, "PBEsol": 0.604, "LAK": 0.66, "PBEsol+SOC": 0.614}, {"member": "Σ19 (116)[1-10] symmetric tilt boundary, at 26.5°", "r²SCAN": 0.669, "PBEsol": 0.643, "LAK": 0.705, "PBEsol+SOC": 0.655}, {"member": "Σ27 (115)[1-10] symmetric tilt boundary, at 31.6°", "note": "The bicrystal in which it was searched was distorted even in its grains' middles, so thicker grains may have another form.", "r²SCAN": 1.09, "PBEsol": 1.03, "LAK": 1.16, "PBEsol+SOC": 1.04}, {"member": "Σ9 (114)[1-10] symmetric tilt boundary, at 38.9°", "note": "Its disturbed atoms lie in separate layers, or spread over more than 9 Å, so it may include a fault beside the named boundary, and its values are those of the whole. The bicrystal in which it was searched was distorted even in its grains' middles, so thicker grains may have another form.", "r²SCAN": 1.25, "PBEsol": 1.18, "LAK": 1.37, "PBEsol+SOC": 1.19}, {"member": "Σ59 (3 3 10)[1-10] symmetric tilt boundary, at 46.0°", "note": "Its disturbed atoms lie in separate layers, or spread over more than 9 Å, so it may include a fault beside the named boundary, and its values are those of the whole. The bicrystal in which it was searched was distorted even in its grains' middles, so thicker grains may have another form.", "r²SCAN": 1.0, "PBEsol": 0.938, "LAK": 1.1, "PBEsol+SOC": 0.952}, {"member": "Σ11 (113)[1-10] symmetric tilt boundary, at 50.5°", "r²SCAN": 0.754, "PBEsol": 0.697, "LAK": 0.843, "PBEsol+SOC": 0.712}, {"member": "Σ41 (338)[1-10] symmetric tilt boundary, at 55.9°", "note": "The bicrystal in which it was searched was distorted even in its grains' middles, so thicker grains may have another form.", "r²SCAN": 0.763, "PBEsol": 0.701, "LAK": 0.852, "PBEsol+SOC": 0.713}, {"member": "Σ33 (225)[1-10] symmetric tilt boundary, at 59.0°", "note": "The bicrystal in which it was searched was distorted even in its grains' middles, so thicker grains may have another form.", "r²SCAN": 0.692, "PBEsol": 0.649, "LAK": 0.755, "PBEsol+SOC": 0.66}, {"member": "Σ97 (5 5 12)[1-10] symmetric tilt boundary, at 61.0°", "note": "The bicrystal in which it was searched was distorted even in its grains' middles, so thicker grains may have another form.", "r²SCAN": 0.65, "PBEsol": 0.614, "LAK": 0.698, "PBEsol+SOC": 0.624}, {"member": "Σ3 (112)[1-10] symmetric tilt boundary, at 70.5°", "r²SCAN": 0.356, "PBEsol": 0.346, "LAK": 0.371, "PBEsol+SOC": 0.356}, {"member": "Σ43 (335)[1-10] symmetric tilt boundary, at 80.6°", "note": "Few or none of the search's random starts led straight to this form, so a lower one may well exist. A lower candidate was set aside, since its grains had distorted to their middles or its relaxation hadn't ended. The bicrystal in which it was searched was distorted even in its grains' middles, so thicker grains may have another form.", "r²SCAN": 0.559, "PBEsol": 0.531, "LAK": 0.602, "PBEsol+SOC": 0.542}, {"member": "Σ57 (558)[1-10] symmetric tilt boundary, at 83.0°", "note": "The bicrystal in which it was searched was distorted even in its grains' middles, so thicker grains may have another form.", "r²SCAN": 0.586, "PBEsol": 0.55, "LAK": 0.639, "PBEsol+SOC": 0.563}, {"member": "Σ17 (223)[1-10] symmetric tilt boundary, at 86.6°", "note": "The bicrystal in which it was searched was distorted even in its grains' middles, so thicker grains may have another form. In the transmission's longer slab r²SCAN leaves a force of 0.12 eV/Å on a relaxed atom.", "r²SCAN": 0.601, "PBEsol": 0.572, "LAK": 0.644, "PBEsol+SOC": 0.586}, {"member": "Σ99 (7 7 10)[1-10] symmetric tilt boundary, at 89.4°", "note": "The bicrystal in which it was searched was distorted even in its grains' middles, so thicker grains may have another form. In the transmission's longer slab r²SCAN leaves a force of 0.13 eV/Å on a relaxed atom.", "r²SCAN": 0.648, "PBEsol": 0.616, "LAK": 0.705, "PBEsol+SOC": 0.629}, {"member": "Σ17 (334)[1-10] symmetric tilt boundary, at 93.4°", "note": "Its disturbed atoms lie in separate layers, or spread over more than 9 Å, so it may include a fault beside the named boundary, and its values are those of the whole. A lower candidate was set aside, since its grains had distorted to their middles or its relaxation hadn't ended. In the transmission's longer slab r²SCAN leaves a force of 0.13 eV/Å on a relaxed atom.", "r²SCAN": 0.657, "PBEsol": 0.628, "LAK": 0.714, "PBEsol+SOC": 0.64}, {"member": "Σ43 (556)[1-10] symmetric tilt boundary, at 99.4°", "note": "Few or none of the search's random starts led straight to this form, so a lower one may well exist. A lower candidate was set aside, since its grains had distorted to their middles or its relaxation hadn't ended. The bicrystal in which it was searched was distorted even in its grains' middles, so thicker grains may have another form. In the transmission's longer slab r²SCAN leaves a force of 0.14 eV/Å on a relaxed atom.", "r²SCAN": 1.22, "PBEsol": 1.12, "LAK": 1.37, "PBEsol+SOC": 1.13}, {"member": "Σ81 (778)[1-10] symmetric tilt boundary, at 102.1°", "note": "Few or none of the search's random starts led straight to this form, so a lower one may well exist. A lower candidate was set aside, since its grains had distorted to their middles or its relaxation hadn't ended. The bicrystal in which it was searched was distorted even in its grains' middles, so thicker grains may have another form. In the transmission's longer slab r²SCAN leaves a force of 0.16 eV/Å on a relaxed atom.", "r²SCAN": 1.14, "PBEsol": 1.06, "LAK": 1.27}, {"member": "Σ3 (111)[1-10] symmetric tilt boundary, at 109.5°", "note": "Few or none of the search's random starts led straight to this form, so a lower one may well exist. The bicrystal in which it was searched was distorted even in its grains' middles, so thicker grains may have another form. In the transmission's longer slab r²SCAN leaves a force of 0.12 eV/Å on a relaxed atom.", "r²SCAN": 0.991, "PBEsol": 0.929, "LAK": 1.09, "PBEsol+SOC": 0.935}, {"member": "Σ67 (776)[1-10] symmetric tilt boundary, at 117.6°", "note": "The bicrystal in which it was searched was distorted even in its grains' middles, so thicker grains may have another form. In the transmission's longer slab r²SCAN leaves a force of 0.14 eV/Å on a relaxed atom.", "r²SCAN": 0.899, "PBEsol": 0.835, "LAK": 0.994, "PBEsol+SOC": 0.845}, {"member": "Σ33 (554)[1-10] symmetric tilt boundary, at 121.0°", "r²SCAN": 0.65, "PBEsol": 0.612, "LAK": 0.709, "PBEsol+SOC": 0.624}, {"member": "Σ41 (443)[1-10] symmetric tilt boundary, at 124.1°", "note": "In the transmission's longer slab r²SCAN leaves a force of 0.13 eV/Å on a relaxed atom.", "r²SCAN": 0.673, "PBEsol": 0.624, "LAK": 0.746, "PBEsol+SOC": 0.635}, {"member": "Σ11 (332)[1-10] symmetric tilt boundary, at 129.5°", "note": "In the transmission's longer slab r²SCAN leaves a force of 0.10 eV/Å on a relaxed atom.", "r²SCAN": 0.74, "PBEsol": 0.677, "LAK": 0.836, "PBEsol+SOC": 0.686}, {"member": "Σ57 (774)[1-10] symmetric tilt boundary, at 136.0°", "note": "In the transmission's longer slab r²SCAN leaves a force of 0.12 eV/Å on a relaxed atom.", "r²SCAN": 0.667, "PBEsol": 0.618, "LAK": 0.753, "PBEsol+SOC": 0.633}, {"member": "Σ9 (221)[1-10] symmetric tilt boundary, at 141.1°", "note": "In the transmission's longer slab r²SCAN leaves a force of 0.12 eV/Å on a relaxed atom.", "r²SCAN": 1.05, "PBEsol": 0.974, "LAK": 1.18, "PBEsol+SOC": 0.987}, {"member": "Σ89 (994)[1-10] symmetric tilt boundary, at 145.1°", "note": "The bicrystal in which it was searched was distorted even in its grains' middles, so thicker grains may have another form.", "r²SCAN": 1.04, "PBEsol": 0.957, "LAK": 1.16}, {"member": "Σ27 (552)[1-10] symmetric tilt boundary, at 148.4°", "note": "The bicrystal in which it was searched was distorted even in its grains' middles, so thicker grains may have another form.", "r²SCAN": 0.875, "PBEsol": 0.804, "LAK": 0.996, "PBEsol+SOC": 0.817}, {"member": "Σ19 (331)[1-10] symmetric tilt boundary, at 153.5°", "note": "The bicrystal in which it was searched was distorted even in its grains' middles, so thicker grains may have another form.", "r²SCAN": 0.816, "PBEsol": 0.756, "LAK": 0.905, "PBEsol+SOC": 0.768}, {"member": "Σ51 (772)[1-10] symmetric tilt boundary, at 157.2°", "note": "The bicrystal in which it was searched was distorted even in its grains' middles, so thicker grains may have another form.", "r²SCAN": 0.806, "PBEsol": 0.75, "LAK": 0.88, "PBEsol+SOC": 0.761}, {"member": "Σ33 (441)[1-10] symmetric tilt boundary, at 159.9°", "note": "The bicrystal in which it was searched was distorted even in its grains' middles, so thicker grains may have another form.", "r²SCAN": 0.775, "PBEsol": 0.72, "LAK": 0.847, "PBEsol+SOC": 0.731}, {"member": "Σ83 (992)[1-10] symmetric tilt boundary, at 162.1°", "note": "The bicrystal in which it was searched was distorted even in its grains' middles, so thicker grains may have another form.", "r²SCAN": 0.627, "PBEsol": 0.594, "LAK": 0.673, "PBEsol+SOC": 0.604}], "agreement": {"margin": 0.02, "all methods": {"on_each_member's_sign": {"agree": 32, "disagree": 0}, "on_each_pair's_order": {"agree": 443, "disagree": 1, "too_close_to_tell": 52}}, "PBEsol against r²SCAN": {"on_each_member's_sign": {"agree": 32, "disagree": 0}, "on_each_pair's_order": {"agree": 455, "disagree": 0, "too_close_to_tell": 41}, "mean_difference": -0.0501, "mean_absolute_difference_as_percent_of_the_mean_size": 6.4, "mean_absolute_difference_in_changes_between_members_as_percent_of_their_mean_size": 9.8}, "LAK against r²SCAN": {"on_each_member's_sign": {"agree": 32, "disagree": 0}, "on_each_pair's_order": {"agree": 458, "disagree": 0, "too_close_to_tell": 38}, "mean_difference": 0.0759, "mean_absolute_difference_as_percent_of_the_mean_size": 9.7, "mean_absolute_difference_in_changes_between_members_as_percent_of_their_mean_size": 16.0}, "PBEsol+SOC against r²SCAN": {"on_each_member's_sign": {"agree": 30, "disagree": 0}, "on_each_pair's_order": {"agree": 395, "disagree": 0, "too_close_to_tell": 40}, "mean_difference": -0.0367, "mean_absolute_difference_as_percent_of_the_mean_size": 4.8, "mean_absolute_difference_in_changes_between_members_as_percent_of_their_mean_size": 9.9}}}]}